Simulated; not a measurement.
{"formula": "Sc2Ni2Zn", "space_group": "P4/mbm", "property": "relaxed structure and formation energy", "method": {"name": "r²SCAN", "program": "dft", "known_error": "On alloys and other crystals with few anions or none in our tests, it missed measured formation enthalpies by 0.05 eV per atom and volumes by 1.5% on average. Its competing phases and elements may have used any of our builds. Put on one zero, their energies agreed within 0.13 meV per atom in nine of ten, but about one magnetic run in fifty ended in another state."}, "notes": ["A learned potential took the relaxation's first steps, and DFT finished it. No distortion of lower symmetry was looked for, except any that an order of spins or orbitals brings, so the crystal may be unstable against one.", "The hull is built from a list of measured and predicted phases of these elements, in the same method. Most of those were relaxed by a learned potential and then loosely by DFT, which in a few left the potential's cell as it was.", "In our tests the cohesive energies of 22 transition metals missed by 0.4 eV per atom on average, and a compound carries its elements' errors in proportion.", "The states at the Fermi level are averaged over about 0.1 eV.", "The formation energy is relative to hcp Sc (ferromagnetic in r²SCAN, unlike the real metal; the moments lower that metal by about 40 meV per Sc atom), ferromagnetic fcc Ni and hcp Zn."], "structure": {"cell": {"a": 6.791, "c": 3.423}, "sites": [["Sc", "4g", 0.1757, 0.6757, 0], ["Ni", "4h", 0.3745, 0.8745, 0.5], ["Zn", "2b", 0, 0, 0.5]], "relaxed_in": "r²SCAN", "before_relaxation": {"source": "a calculated one from the Alexandria database", "space_group": "P4/mbm", "cell": {"a": 6.802, "c": 3.503}, "sites": [["Sc", "4g", 0.1751, 0.6751, 0], ["Ni", "4h", 0.374, 0.874, 0.5], ["Zn", "2b", 0, 0, 0.5]]}}, "values": {"formation_energy_eV_per_atom": -0.426, "energy_above_hull_meV_per_atom": 67, "cohesive_energy_eV_per_atom": 4.19, "band_gap_eV": 0.0, "states_at_fermi_level_per_eV_per_atom": 0.81, "unenhanced_sommerfeld_coefficient_mJ_per_K2_per_mol_of_atoms": 1.92, "density_g_per_cm3": 5.74, "volume_Å3_per_atom": 15.79, "magnetic_order": "none", "dimensions_of_bonding": 3, "is_polar": false, "nearest_neighbours_Å": {"Ni–Ni": 2.41, "Sc–Ni": 2.56, "Ni–Zn": 2.68}, "neighbours": {"Sc": "6 Ni (2 at 2.56 and 4 at 2.69 Å), 4 Zn at 3.03 Å and 3 Sc (1 at 3.38 and 2 at 3.42 Å)", "Ni": "1 Ni at 2.41 Å, 6 Sc (2 at 2.56 and 4 at 2.69 Å) and 2 Zn at 2.68 Å", "Zn": "4 Ni at 2.68 Å and 8 Sc at 3.03 Å"}, "shortest_distances_of_other_pairs_Å": {"Zn–Zn": 3.42}, "lowest_mixture_of_other_formulas": [{"formula": "ScNiZn", "space_group": "Cmcm", "share_of_atoms": 0.6, "formation_energy_eV_per_atom": -0.48, "structure_is_by_analogy": true}, {"formula": "ScNi", "space_group": "Pm-3m", "share_of_atoms": 0.4, "formation_energy_eV_per_atom": -0.466, "structure_is_from": "the Materials Project"}], "energy_above_that_mixture_meV_per_atom": 48}, "notes_on_the_results": {"notes": ["The crystal lies 67 meV per atom above another structure of this formula, one from OQMD in space group Immm. That structure has a formation energy of −0.493 eV per atom and 15.6 Å³ per atom, and is listed with 5 atoms in its primitive cell. On its own mesh of k-points, that structure's gap is zero in r²SCAN.", "No lower state came from starting with parallel or opposed spins."]}, "run_times": {"relaxation_and_ground_state": ["The learned potential PET-OMat, first guess at the structure, which DFT may not use (10 atoms): 11 s on 4 vCPUs (AMD EPYC).", "r²SCAN single point, 10 runs: from 7 s (10 atoms, 192 k-points, light settings) to 35 s (20 atoms, 96 k-points, spin-polarised, light settings) on 4 vCPUs, summing to 3.8 min.", "r²SCAN single point (20 atoms, 96 k-points, spin-polarised, light settings): 23 s on 16 vCPUs (Intel Xeon).", "r²SCAN relaxation (10 atoms, 224 k-points, 5 steps): 41 s on 4 vCPUs (Intel Xeon).", "r²SCAN relaxation (10 atoms, 500 k-points, 4 steps): 13 s on 16 vCPUs (Intel Xeon).", "r²SCAN single point with band energies (10 atoms, 256 k-points, bands at 158 k-points): 16 s on 16 vCPUs (Intel Xeon).", "Together these used 32 vCPU-minutes."]}}